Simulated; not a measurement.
{"formula": "In4AsP3", "space_group": "P-43m", "property": "point defect", "of": {"defect": "C on P's site"}, "method": {"name": "r²SCAN+rVV10 supercell at one k-point, searched from several starting structures in PBEsol, corrected for its size, and set against HSE06's band edges, with the energies of the states that are stable or nearly so from a larger supercell of 96 atoms", "program": "VASP 6.6.1, with our DFT code for the band edges and the permittivity, and pydefect 0.10.1 for the correction", "known_error": "Twenty-four acceptors' levels were 0.26 eV from measured ones on average, and mostly too deep; formation energies were 0.5 eV off for Schottky and Frenkel pairs, nearly all in halides, and a like calculation of neutral oxygen vacancies was 0.8 eV off; those tests had no larger supercell, with which 21 acceptors' error fell from 0.22 to 0.16 eV."}, "notes": ["Charges from +3 to −3 were calculated, in a supercell of 48 atoms whose images lie 10.3 Å apart. There, at one mean-value k-point, away from Γ, VASP relaxed 20 defect structures with PBEsol, and then, with r²SCAN+rVV10, the best at each charge that the defect held. A relaxation stops, often at its first step in the second functional, once it is predicted to gain under 4 meV more in the first or 8 meV in the second, and that gain is counted. One that runs out of steps may have up to 50 meV left. The size correction (after Kumagai and Oba) uses a static permittivity of 13.1.", "Only the nearest neighbours are listed, so longer bonds may be left out."], "caution": "Some of these results are doubtful; see the notes after them.", "structure": {"cell": {"a": 5.934}, "sites": [["In", "4e", 0.2539, 0.2539, 0.2539], ["As", "1a", 0, 0, 0], ["P", "3c", 0, 0.5, 0.5]], "relaxed_in": "r²SCAN+rVV10", "starting_structure": "an ordered model of a disordered alloy, made by putting other elements into a structure from the Materials Project or the Crystallography Open Database and relaxing it with the learned potential PET-OMat"}, "values": {"host_band_gap_eV": 1.14, "stable_charges": [0, -1], "transition_levels": [{"charges": "0/-1", "above_valence_band_eV": 0.04, "below_conduction_band_eV": 1.1, "kind": "shallow acceptor"}], "formation_energy_with_fermi_level_at_valence_band_top_eV": {"0": 2.97, "-1": 3.01}, "formation_energy_with_fermi_level_in_mid_gap_eV": 2.43, "growth_for_these_energies": {"favours_the_defect": "most", "chemical_potentials_from_elements_at_0_K_eV": {"C": 0.0, "P": -0.7}, "in_equilibrium_with": ["elemental C", "elemental In", "solid InAs from the Materials Project"]}}, "ground_state": {"method": "r²SCAN+rVV10", "program": "our DFT code", "energy_above_hull_meV_per_atom": 4, "magnetic_order": "none"}, "notes_on_the_results": {"notes": ["Aligned by the mean electrostatic potential, HSE06's valence-band top lies 0.21 eV below r²SCAN+rVV10's, and its conduction-band bottom 0.13 eV above r²SCAN+rVV10's, whose gap is 0.81 eV with the supercell's settings. Unless it is said below, a deep level stays put while those edges move, so its depth changes by that edge's shift.", "With r²SCAN+rVV10, VASP also relaxed the states that are stable or nearly so in a larger supercell, of 96 atoms whose images lie 14.5 Å apart, and corrected them likewise. That changed their energies by 0.00 eV at −1. The results include those changes, while the structures and any other state's energy are the first cell's. Counting from the valence-band top, the first cell alone gave (0/−1) shallow, about 0.038 eV from the valence-band top by a hydrogen-like model.", "The level (0/−1) is shallow: no deeper state of its hole was found by a search that began in PBEsol, and a hydrogen-like model with a calculated band mass of 0.48 free-electron masses binds it by roughly 0.038 eV.", "At a charge of −1, it has 4 In at 2.23 Å, where P had 4 In at 2.56 Å.", "These energies put the crystal 4 meV per atom above its competing phases of other formulas, which is within the functional's error, so it is taken as level with them, which narrows the chemical potentials' range or fixes them.", "With the Fermi level at the valence-band top, the formation energy is 4.95 eV at a charge of +3, 4.49 eV at +2 and 4.51 eV at +1. By these runs those charges are never stable, and in a larger cell the defect may not keep them.", "The remaining notes are on the crystal's structure and ground state.", "At its size, the gap in r²SCAN+rVV10 is typically 20 to 40% too narrow, by our tests, and can be under half the real one."]}, "run_times": {"this_property": ["Our DFT code, r²SCAN single point, 2 runs (8 atoms): 5 s (54 k-points) and 9 s (256 k-points) on 4 vCPUs (AMD EPYC).", "Our DFT code, r²SCAN single point with band energies, 3 runs (8 atoms): from 7 s (108 k-points, bands at 3 k-points) to 14 s (108 k-points, bands at 51 k-points) on 4 vCPUs (AMD EPYC), summing to 28 s.", "Our DFT code, HSE06 single point (8 atoms, 5×5×5 k-mesh): 20 s on 16 vCPUs (AMD EPYC).", "Our DFT code, r²SCAN DFPT Γ-point phonons, permittivity and Born charges with their ground state (8 atoms, 108 k-points, 108-point k-mesh for the density and further k-points of its own for the field's response): 34 s on 16 vCPUs (AMD EPYC).", "pydefect, finite-size charge corrections, 22 runs: 2 to 3 s each on 4 vCPUs, summing to 54 s.", "Its runs, timed or not, include those on the perfect crystal, and any on an element, but not those behind its hull of competing phases."]}}